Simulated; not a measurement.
{"film": "amorphous Al₃O₃N", "guest": "Ni", "charge": "+1", "method": "Plane-wave PAW DFT in our DFT code, at Γ, in fixed periodic cells with one added atom of the guest. Many starts were proposed by a learned potential, and r²SCAN found every structure here, with a cutoff of 330 eV, coarse grids and a held total spin. Energies are single points at those structures, with a free spin and the program's search for lower electronic states, in r²SCAN, r²SCAN+rVV10 and PBEsol at 570 eV, and in HSE06 and DD-PBE0 at 510 eV. (The cutoffs are smooth, and the program's warnings quote their upper ends, 10% higher.) Another method may prefer another site, spin or path than r²SCAN's. DD-PBE0 is PBE0 with 1/ε∞ of exact exchange, here 0.31. A full shell with a wide gap was tested for a magnetic state only in r²SCAN. There is no spin–orbit coupling, and no thermal or zero-point term. A cell's highest filled and lowest empty Kohn–Sham levels are given where they lie at the guest, shifted for its images, which can put them outside the gap.", "cells": "The film is modelled by 6 periodic cells, with no surface, which were chosen from 12 for a low energy and a wide gap. First the learned potential PET-MAD-S 1.6 quenched them from the melt at a median rate of about 60 K/ps, with springs to keep hot anions from pairing. r²SCAN, in an earlier build of our DFT code, then aged each by keeping whichever of over 100 local disturbances lowered it, and r²SCAN+rVV10 relaxed it to zero stress. This record uses 2 of them.", "check_against_measurements": "This film and charge haven't been checked. In the method's main check, which it missed, singly charged ions' barriers in SiO₂ and As₂Se₃ were about a quarter too low. Six looser comparisons were from 56% too low to 31% too high, and four disputed or doubtful measurements were missed by factors of 2 to 9.", "known_errors": "Cells' barriers scatter by a median 21% of their mean. A missed chain leaves a barrier too high, and a missed site too low. Searched twice as hard from another seed, 11 barriers under 2.8 eV moved by a mean of 7% (37% at worst). Higher ones are usually too high: 11 moved by a mean of 12% (39% at worst), mostly downwards. The RPA, at r²SCAN's structures, differed from 113 full shells' barriers by a mean of 4%, and VASP's r²SCAN from 14 barriers by 1%. In cells four times as large, 9 barriers at charge +1 moved by a mean of 1.4%, and 3 other saddles weren't found again. Real films have rarer and deeper traps, and other defects, than a few small cells do.", "film_alone": {"atoms_in_a_cell": {"Al": 48, "N": 16, "O": 48}, "density_g_per_cm3": 3.19, "r²SCAN_permittivity_at_Γ_as_a_median_of_three_cells": {"static": 8.93, "optical": 3.19}, "gap_at_Γ_eV": {"r²SCAN": 3.8, "r²SCAN+rVV10": 3.74, "PBEsol": 3.14, "HSE06": 4.7, "DD-PBE0": 5.99}}, "definitions": "A cell's barrier is the highest top on the lowest chain of hops found that takes the guest from its lowest site to a site at least 10 Å away, and counts from the lowest site. The search, in r²SCAN, pulled the guest from the low sites in many directions, ran elastic bands between some of them, converged the saddles that mattered, and relaxed to both sides of each. The other methods were run only at the first site and r²SCAN's one or two highest tops, so they can miss their own highest. It's that atom's own barrier, with no field and no other defect. The charge is the whole cell's, and the barrier has no correction for its images. The film's strain energy is that of its atoms as they stand, with the guest taken away, over the untouched film. Its lasting change compares the last site with the first, each emptied and relaxed. Two of the film's atoms count as bonded up to 0.33 Å over their covalent radii's sum, unless both are Si, Ge, B or P and they share two or more N, O or C neighbours. A bond is listed as broken or made only if their distance also changes by over 0.5 Å, and a metal's contacts with metals, Si or Ge aren't listed.", "this_charge's_mean_energy_over_the_stablest_at_mid-gap_eV": {"r²SCAN": 0.0, "HSE06": 0.0}, "methods_spread_percent_of_r²SCAN's": 9, "methods_agree_on_the_cells'_order": true, "by_cell": {"cell 1": {"search": "20 paths that a learned potential proposed, 444 pulls and 26 bands met 138 sites and 77 converged saddles, in 13,099 force calls, of which the last 4,103 gained little or nothing.", "r²SCAN": {"lowest_site": {"film's_bonds_changed": {"broken": {"Al–O": 4, "Al–N": 2}, "made": {"Al–O": 4, "Al–N": 1}}, "neighbours_Å": "N 1.84, O 1.88, O 2.15, Al 2.30", "guest's_Bader_charge_e": 0.45, "cell's_moment_μB": 1.0, "guest's_Hirshfeld_moment_μB": 0.88, "highest_filled_level": {"over_the_film's_valence_edge_eV": 1.03, "share_on_the_guest": 0.76}, "lowest_empty_level": {"over_the_film's_valence_edge_eV": 2.74, "share_on_the_guest": 0.74}, "film's_strain_energy_eV": 0.82, "atoms_within_3.6_Å_of_the_guest_xyz": "N 0.71 -1.65 -0.40; O -0.82 1.16 1.23; O -0.39 0.17 -2.10; Al -2.03 -0.35 1.02; Al 0.23 -1.58 -2.13; Al 2.49 -0.98 -0.07; O 1.01 2.43 -0.69; Al -0.54 2.67 0.31; O 2.35 0.16 -1.42; Al -0.34 -2.70 0.55; O 2.17 -0.43 1.74; Al 1.15 1.30 -2.23; O -1.00 -0.88 2.64; O -2.93 0.27 -0.51; O -2.08 -2.22 0.74; Al -2.23 0.46 -2.25; Al -0.46 0.72 3.10; O -1.67 2.62 -1.14"}, "highest_top": {"distance_from_the_lowest_site_Å": 3.0, "film's_bonds_changed_since_then": {"broken": {"Al–O": 5, "Al–N": 1}, "made": {"Al–O": 4}}, "neighbours_Å": "O 1.96, N 1.96, N 2.14, O 2.19, Al 2.33, Al 2.82", "guest's_Bader_charge_e": 0.52, "cell's_moment_μB": 1.0, "guest's_Hirshfeld_moment_μB": 0.88, "highest_filled_level": {"over_the_film's_valence_edge_eV": 1.72, "share_on_the_guest": 0.83}, "film's_strain_energy_eV": 3.61, "atoms_within_3.6_Å_of_the_guest_xyz": "O -0.14 -1.68 0.99; N 1.87 0.27 0.53; N -2.13 -0.11 0.15; O -0.40 2.12 -0.39; Al -1.60 1.44 0.89; Al 2.28 -1.15 -0.49; O -0.74 1.03 2.42; Al 0.85 0.40 -2.66; O 1.56 -1.22 -2.12; Al -0.64 -1.01 2.68; Al -2.44 -0.22 -1.63; Al 2.00 -0.18 2.24; N -0.96 -0.41 -2.92; O 2.10 1.43 -1.79; Al 0.33 -3.10 0.13; Al -2.92 -1.47 1.00; Al 1.18 2.86 -1.52; Al 3.34 1.19 -0.39; O 2.16 -2.84 0.08"}, "hops": [{"top_eV": 1.34, "neighbours_at_the_top_Å": "O 2.00, O 2.06, N 2.08, O 2.13, Al 2.27, Al 2.33, Al 2.45", "next_site_eV": 0.14, "neighbours_there_Å": "O 1.95, N 2.00, N 2.00, Al 2.39, Al 2.51", "guest_moves_Å": 3.4, "film's_largest_move_Å": 0.8, "lesser_sites_passed": 1}, {"top_eV": 1.13, "neighbours_at_the_top_Å": "O 1.79, N 1.85, O 1.97, Al 2.43", "next_site_eV": 0.4, "neighbours_there_Å": "O 1.83, N 1.83, O 2.05", "guest_moves_Å": 1.1, "film's_largest_move_Å": 1.5, "lesser_sites_passed": 2}, {"top_eV": 1.63, "neighbours_at_the_top_Å": "O 1.96, N 1.96, N 2.14, O 2.19, Al 2.33, Al 2.82", "next_site_eV": 0.74, "neighbours_there_Å": "N 1.89, O 1.93, N 2.13, O 2.49, Al 2.50, Al 2.55", "guest_moves_Å": 2.0, "film's_largest_move_Å": 2.0, "lesser_sites_passed": 4}, {"top_eV": 1.55, "neighbours_at_the_top_Å": "N 1.81, O 1.91, N 1.99, Al 2.31, Al 2.35, Al 2.60", "next_site_eV": 0.77, "neighbours_there_Å": "N 1.99, O 1.99, N 2.12, Al 2.27, N 2.34", "guest_moves_Å": 1.9, "film's_largest_move_Å": 1.6, "lesser_sites_passed": 6}, {"top_eV": 1.4, "neighbours_at_the_top_Å": "N 1.86, N 1.95, O 2.31, Al 2.33", "next_site_eV": 0.06, "neighbours_there_Å": "O 1.89, N 1.93, O 2.17, O 2.37, Al 2.39", "guest_moves_Å": 4.2, "film's_largest_move_Å": 1.1, "lesser_sites_passed": 3}, {"top_eV": 1.63, "neighbours_at_the_top_Å": "O 1.79, O 1.81, Al 2.40, O 2.43", "next_site_eV": 1.05, "neighbours_there_Å": "O 1.89, O 1.97, O 2.13, Al 2.34, N 2.41, Al 2.44", "guest_moves_Å": 3.8, "film's_largest_move_Å": 1.2, "lesser_sites_passed": 5}], "film's_bonds_changed_at_the_end": {"broken": {"Al–O": 8, "Al–N": 1}, "made": {"Al–O": 7, "Al–N": 2}}, "lasting_change_in_the_film_eV": 1.42}}, "cell 2": {"search": "228 pulls and 10 bands met 91 sites and 15 converged saddles, in 6,228 force calls, of which the last 3,994 gained little or nothing.", "r²SCAN": {"lowest_site": {"film's_bonds_changed": "none", "neighbours_Å": "N 2.05, O 2.06, O 2.25, O 2.29", "guest's_Bader_charge_e": 0.6, "cell's_moment_μB": 1.0, "guest's_Hirshfeld_moment_μB": 0.94, "highest_filled_level": {"over_the_film's_valence_edge_eV": 1.4, "share_on_the_guest": 0.84}, "lowest_empty_level": {"over_the_film's_valence_edge_eV": 3.25, "share_on_the_guest": 0.44}, "film's_strain_energy_eV": 0.76, "atoms_within_3.6_Å_of_the_guest_xyz": "N 0.51 0.75 -1.84; O 0.20 -1.18 1.68; O 1.65 1.49 0.31; O -2.10 -0.79 0.49; Al 1.65 -0.73 -1.78; Al -0.98 1.83 -1.64; O -0.75 1.88 1.88; Al -1.48 -1.07 2.18; Al 1.70 -1.95 1.23; N 1.62 -2.29 -0.70; Al 0.51 2.71 0.96; Al 2.10 1.82 -1.46; O -2.43 0.81 -1.84; N -0.80 3.12 -0.35; Al 2.76 0.88 1.54; O 1.54 1.20 2.77; Al -2.51 -2.34 -0.36; O 3.13 0.33 -1.60; Al -2.04 2.70 1.04; O -1.35 -2.85 -1.71"}, "highest_top": {"distance_from_the_lowest_site_Å": 4.8, "film's_bonds_changed_since_then": {"broken": {"Al–O": 1}}, "neighbours_Å": "O 1.77, O 1.77, Al 2.26, O 2.36", "guest's_Bader_charge_e": 0.45, "cell's_moment_μB": 1.0, "guest's_Hirshfeld_moment_μB": 0.93, "highest_filled_level": {"over_the_film's_valence_edge_eV": 0.04, "share_on_the_guest": 0.66}, "lowest_empty_level": {"over_the_film's_valence_edge_eV": 1.43, "share_on_the_guest": 0.82}, "film's_strain_energy_eV": 2.88, "atoms_within_3.6_Å_of_the_guest_xyz": "O -1.49 0.57 -0.78; O 1.44 -0.80 0.66; Al -0.14 2.17 0.60; O -1.32 -1.91 0.41; Al 0.40 -2.28 0.87; Al -2.43 -0.96 -0.69; Al -0.83 1.42 -2.19; O -0.20 1.54 2.36; Al 2.86 -0.56 -0.35; O 0.68 0.74 -2.79; O 0.90 -3.01 -0.63; O -0.23 2.93 -1.64; N 2.99 1.16 -1.06; O -1.54 -1.03 2.91; O -1.58 3.08 0.47; O -0.12 -1.67 -3.09; Al 2.77 2.14 0.52; N 1.32 3.19 0.90"}, "hops": [{"top_eV": 0.68, "neighbours_at_the_top_Å": "N 1.98, O 2.08, O 2.27, O 2.34", "next_site_eV": 0.36, "neighbours_there_Å": "N 1.98, O 2.00, O 2.08, O 2.37, Al 2.38", "guest_moves_Å": 2.1, "film's_largest_move_Å": 0.3, "lesser_sites_passed": 1}, {"top_eV": 2.35, "neighbours_at_the_top_Å": "O 1.77, O 1.77, Al 2.26, O 2.36", "next_site_eV": 0.52, "neighbours_there_Å": "O 1.94, O 2.00, O 2.08, O 2.12", "guest_moves_Å": 4.1, "film's_largest_move_Å": 0.2, "lesser_sites_passed": 4}, {"top_eV": 1.3, "neighbours_at_the_top_Å": "O 2.05, O 2.05, O 2.10, O 2.42, O 2.46, Al 2.62", "next_site_eV": 1.1, "neighbours_there_Å": "O 2.00, O 2.01, O 2.18, O 2.29", "guest_moves_Å": 1.6, "film's_largest_move_Å": 0.4, "lesser_sites_passed": 2}, {"top_eV": 1.27, "top_is": "the highest point of a pull or a band, as no saddle converged", "neighbours_at_the_top_Å": "O 1.98, O 2.05, N 2.10, Al 2.38, O 2.46, Al 2.52, Al 2.54", "next_site_eV": 0.56, "neighbours_there_Å": "O 1.90, O 1.90, O 2.14, O 2.44", "guest_moves_Å": 1.7, "film's_largest_move_Å": 0.6, "lesser_sites_passed": 1}, {"top_eV": 1.13, "top_is": "the highest point of a pull or a band, as no saddle converged", "neighbours_at_the_top_Å": "O 1.99, O 2.08, O 2.23, O 2.33", "next_site_eV": 0.86, "neighbours_there_Å": "O 1.90, N 2.02, O 2.07, Al 2.45", "guest_moves_Å": 1.5, "film's_largest_move_Å": 0.7}, {"top_eV": 1.54, "neighbours_at_the_top_Å": "O 1.86, O 1.89, O 2.40, Al 2.61", "next_site_eV": -0.01, "neighbours_there_Å": "O 2.05, N 2.06, O 2.18, O 2.33, Al 2.52", "guest_moves_Å": 3.6, "film's_largest_move_Å": 0.4, "lesser_sites_passed": 1}], "film's_bonds_changed_at_the_end": {"broken": {"Al–O": 2}, "made": {"Al–O": 2}}, "lasting_change_in_the_film_eV": 0.06}}}, "doubts": ["Some of these results are doubtful; see the notes after them."], "notes_on_the_results": {"doubts": ["In cell 1 the guest leaves the film damaged, so a lower way probably exists, which may be a collective one.", "In the single step over the highest top in cell 1, one of the film's atoms moves 1.4 Å, and the guest only 0.1 Å. That may be what frees the guest, or a lower chain may avoid it."]}, "run_times": ["further relaxations at one charge, in r²SCAN at the searches' cutoff, in our DFT code, 2 runs (113 atoms): 97 to 107 s each on one H100.", "a stretch of the search for hops, in r²SCAN at the searches' cutoff, in our DFT code, 4 runs (113 atoms): 640 to 1,439 s each on one H100.", "searches for saddles and their ends with a learned potential, and not DFT, 2 runs (113 atoms): 158 to 285 s each on one shared H100.", "saddles from proposed paths, in r²SCAN at the searches' cutoff, in our DFT code (113 atoms): 428 s on one H100.", "bands that could complete a lower chain, in r²SCAN at the searches' cutoff, in our DFT code, 2 runs (113 atoms): 52 to 123 s each on one H100.", "single points in r²SCAN, with the search for lower states, in our DFT code, 8 runs (112 to 113 atoms): 31 to 433 s each on 8 vCPUs (AMD EPYC 9755, Intel Xeon 6975P-C).", "single points in r²SCAN, then r²SCAN+rVV10, then PBEsol, with the search for lower states, in our DFT code, 5 runs (113 atoms): 148 to 279 s each on 8 vCPUs (AMD EPYC 9755, Intel Xeon Platinum 8488C).", "single points in HSE06, then DD-PBE0, with the search for lower states, in our DFT code, 5 runs (113 atoms): 23 to 37 s each on one H100.", "relaxations of the film with the guest taken out, in r²SCAN at the searches' cutoff, in our DFT code, 2 runs (112 atoms): 114 to 151 s each on 4 vCPUs (AMD EPYC 9755)."]}